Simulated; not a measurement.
{"formula": "NiSe2O5", "space_group": "C2/c", "property": "band gap", "method": {"name": "HSE06, without phonons or spin–orbit coupling", "program": "dft", "known_error": "In our tests on 44 magnetic insulators of 3d metals, HSE06 missed the measured gap, mostly an edge of absorption, by 0.7 eV on average, and was usually too wide."}, "notes": ["Whether the gap is direct is judged in the zone of the magnetic cell, which is twice as large as the crystal's primitive cell and folds its bands.", "Excitations within a partly filled d shell can absorb light far below this gap.", "The remaining notes are on the crystal's structure and ground state.", "r²SCAN+U can choose the wrong magnetic order, or give one to a crystal that really has none."], "values": {"band_gap_eV": 4.5, "gap_type": "direct", "least_direct_gap_eV": 4.5, "sizes_of_the_largest_moments_within_atomic_spheres_μB": {"Ni": 1.74}}, "structure": {"cell": {"a": 7.931, "b": 10.503, "c": 5.716, "beta": 118.3}, "sites": [["Ni", "4e", 0, 0.0765, 0.25], ["Se", "8f", 0.1516, 0.3556, 0.123], ["O", "4e", 0, 0.4233, 0.25], ["O", "8f", 0.1465, 0.067, 0.6629], ["O", "8f", 0.1898, 0.2065, 0.2348]], "relaxed_in": "r²SCAN+U (U = 2.4 eV on Ni)", "starting_structure": "a guess, made by putting other elements into another crystal's structure, and relaxing or resizing it with learned potentials"}, "ground_state": {"method": "r²SCAN+U", "program": "dft", "energy_above_hull_meV_per_atom": 0, "band_gap_eV": 3.53, "magnetic_order": "antiferromagnetic"}, "run_times": {"this_property": ["HSE06 single point with band energies (32 atoms, 12 k-points, bands at 8 k-points, spin-polarised): 84 s on 16 vCPUs (AMD EPYC)."]}}